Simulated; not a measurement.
{"formula": "WO3", "space_group": "P2_1/c", "property": "Bader charges", "method": {"name": "r²SCAN, with Bader's analysis of the density", "program": "our DFT code", "known_error": "In our tests on over 100 crystals, our DFT code's and VASP's mean charges of an element differed by 0.01 e in the median, and by about 0.3 e at most, in perchlorates, where our DFT code's match a calculation with all the electrons."}, "notes": ["Sites are numbered by element in the order of the structure's list, and are given only where an element's atoms differ by 0.05 e or more.", "A Bader charge is not an oxidation state: in a salt it's usually smaller, and in an alloy it also counts how the atoms share the space.", "Our own script averages the atoms' charges, and gives any maximum of the density on a bond between two like atoms of a non-metal or metalloid to those atoms.", "The values leave out spin–orbit coupling.", "The remaining notes are on the crystal's structure and ground state.", "The gap in r²SCAN is typically 20 to 30% too narrow, by our tests."], "values": {"mean_charges_e": {"W": 3.18, "O": -1.06}, "charges_of_unlike_sites_e": {"O1": -1.06, "O2": -1.03, "O3": -1.03, "O4": -1.1, "O5": -1.1, "O6": -1.05}, "mean_basin_volumes_Å3": {"W": 9.0, "O": 14.6}}, "structure": {"cell": {"a": 7.341, "b": 7.554, "c": 10.603, "beta": 133.12}, "sites": [["W", "4e", 0.0331, 0.0301, 0.2807], ["W", "4e", 0.4688, 0.5255, 0.7168], ["O", "4e", 0.0229, 0.2406, 0.7353], ["O", "4e", 0.2134, 0.0106, 0.9951], ["O", "4e", 0.2238, 0.0355, 0.5055], ["O", "4e", 0.2787, 0.5339, 0.2787], ["O", "4e", 0.2801, 0.5336, 0.7807], ["O", "4e", 0.5026, 0.7405, 0.2206]], "relaxed_in": "r²SCAN", "starting_structure": "a measured one from the Crystallography Open Database"}, "ground_state": {"method": "r²SCAN", "program": "our DFT code", "energy_above_hull_meV_per_atom": 0, "magnetic_order": "none"}, "run_times": {"this_property": ["Our DFT code, r²SCAN single point with Bader charges (32 atoms, 96 k-points): 20 s on 16 vCPUs (AMD EPYC)."]}}